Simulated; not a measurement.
{"material": "A free film of body-centred tetragonal (P4₂/mnm) AlN with (100) faces, 2 layers of cations thick, at its crystal's own lattice, bare", "series": ["A free film of body-centred tetragonal (P4₂/mnm) AlN with (100) faces, at its crystal's own lattice, bare. What changes is the thickness.", "A free film of a compound in the phase body-centred tetragonal (P4₂/mnm) with (100) faces, 2 layers of cations thick, at its crystal's own lattice, bare. What changes is the compound."], "method": "Plane-wave PAW DFT in VASP 6.6.1, with static nuclei and a 600 eV cutoff, on a neutral periodic film of Al4N4 with 14 Å of vacuum and a dipole correction. It was cut from the crystal's r²SCAN+rVV10 structure (indexed on a cell of 5.274, 5.274 and 3.097 Å at 90.0°, 90.0° and 90.0°), with a face of 3.097 × 5.274 Å at 90.0°. Energies are on a 4×2 k-mesh that is shifted off Γ. Levels are on a 4×4 one with Γ, which can miss a band's edge, and so are HSE06's energies, as differences from r²SCAN+rVV10's. One-shot HSE06 is HSE06's energy and levels on r²SCAN+rVV10's orbitals, without self-consistency. There is no vibrational energy, substrate or electrode. The learned potential PET-MAD, with an electrostatic term of ours, relaxed 139 arrangements of a face on 1 cut between the layers of cations, with the inside held, and then 17 whole films. It also relaxed 2 starts made from the forms that like films take at another thickness or strain, in a smaller cell or in a like compound. With steps from PET-MAD, r²SCAN+rVV10 relaxed 4 structures, and this is the lowest. The others ended +0.00, +0.00 and +0.00 eV from it. One that only DFT keeps may have little or no barrier against leaving its phase. No larger cell was searched, and no other phase unless this film or a like one fell into it. Every atom was free, with no symmetry. The other functionals' values are single points on that structure and on its crystal's. By our own marks, a film keeps its phase if at most a twentieth of its middle layers' bonds break, as few are new, and as vectors they lie within 0.35 Å of the crystal's on average. A bond that moves by over 1.2 Å counts as broken.", "known_errors": ["r²SCAN+rVV10's bare surface energies, as means over Wulff shapes, against 17 measured on oxides, nearly all by calorimetry on powders: 28% off on average (our mark is 25%), and 7 are too large in size; the changes between them are 79% off (mark 50%), and 37 of 49 go the right way. This missed our marks. The measurements disagree too: monoclinic ZrO2 has 3.45 J/m² by its heat of solution (Radha et al., 2009), and 1.93 by that of adsorbing water (Drazin and Castro, 2015).", "r²SCAN+rVV10's shifts of the outer atoms, against 18 from diffraction on TiO2, Al2O3, MgO and ZnO: 64% off on average (our mark is 40%), and 12 are too large in size; 16 of 18 have the right sign. This missed our marks.", "The crystals' ionisation energies in HSE06, one-shot or self-consistent, against 9 from photoemission on oxides and GaN: 7% off on average (our mark is 10%), and 3 are too large in size; the changes between them are 71% off (mark 50%), and 24 of 27 go the right way. This missed our marks.", "A search with twice the effort, from another seed, found a lower form, by over 0.02 J/m², in 0 of 40 bare films that keep their phase. The largest gain was 0.00 J/m², or 0% of their mean surface energy.", "The records give the forms so found, but a film with no such start may have missed as much.", "In PBEsol, Quantum ESPRESSO's energies for each area differ from VASP's by 1.1% on average, in 82 of our bare films.", "On average over the 39 of our bare AlN films that had both, one-shot HSE06 differs from self-consistent HSE06 by 0.2% in the energy for each area, +0.12 eV (+1.9%) in the ionisation energy and +0.01 eV (+0.3%) in the gap."], "doubts": ["Some of these results are doubtful; see the notes after them."], "thickness_at_the_crystal's_density_nm": 0.53, "r²SCAN+rVV10_phase": "Of the 8 bonds that its middle has as cut, it has broken 0, and it has made 0 new. As vectors they lie 0.53 Å from the crystal's. The coordination there is 3.2. So it has left its phase, as it was cut.", "energies": {"about": "The film's energy over that of its crystal, for the area of its two faces, so it's their mean.", "excess_energy_J_per_m2": {"r²SCAN+rVV10": 1.612, "r²SCAN": 1.448, "PBEsol": 1.423, "LDA": 1.46, "one-shot HSE06": 1.346, "HSE06": 1.343, "spread_as_percent_of_the_main_value": 17}, "the_compound's_usual_phase": "wurtzite (P6₃mc)", "the_film's_energy_over_that_phase's_crystal_meV_per_cation": {"r²SCAN+rVV10": 893.4, "r²SCAN": 801.6, "PBEsol": 802.0, "LDA": 825.3, "one-shot HSE06": 752.9, "HSE06": 751.4}, "its_own_crystal's_part_of_that_meV_per_cation": {"r²SCAN+rVV10": 71.5, "r²SCAN": 63.7, "PBEsol": 76.8, "LDA": 81.2, "one-shot HSE06": 66.6, "HSE06": 66.8}}, "r²SCAN+rVV10_stress": {"about": "The film's stress beyond its crystal's, as the mean of its two faces. It's positive where a face would shrink, and x is along the cell's first axis.", "excess_stress_N_per_m": {"xx": -6.05, "yy": -6.98, "xy": 0.0}}, "levels_eV": {"the_top's_vacuum_over_the_bottom's": {"r²SCAN+rVV10": 0.0, "r²SCAN": 0.0, "PBEsol": 0.0, "LDA": 0.0, "HSE06": 0.0}, "about_the_edges": "Against the vacuum beside each face. The film's own edges are its last filled and first empty levels, wherever in the film they lie.", "the_film's_own_edges": {"r²SCAN+rVV10": {"top": {"ionisation_energy": 5.95, "electron_affinity": 1.47}, "bottom": {"ionisation_energy": 5.95, "electron_affinity": 1.47}, "gap": 4.47}, "one-shot HSE06": {"top": {"ionisation_energy": 6.51, "electron_affinity": 1.4}, "bottom": {"ionisation_energy": 6.51, "electron_affinity": 1.4}, "gap": 5.11}, "HSE06": {"top": {"ionisation_energy": 6.44, "electron_affinity": 1.34}, "bottom": {"ionisation_energy": 6.44, "electron_affinity": 1.34}, "gap": 5.1}}}, "r²SCAN+rVV10_structure": {"about": "Coordinations are Hoppe's effective ones, with their weighted bond lengths. An anion's charge is Bader's, with its hydrogens'. A face's anions are those down to 1.2 Å under its outer layer of cations.", "space_group_within_0.05_A": "C2/m", "its_cut_leaves_two_like_faces": true, "the_crystal": {"coordination": 4.0, "bond_A": 1.882, "bader_charge_e": 2.42, "anions": ["4 N on 4 cations at 1.88 Å, -2.42 e"]}, "layers_of_cations_from_the_top": {"coordination": [3.2, 3.2], "bond_A": [1.788, 1.788], "bader_charge_e": [2.41, 2.41]}, "spacings_between_them_A": [2.062], "their_changes_from_the_crystal's_percent": [-21.8], "each_face's_anions_and_any_foreign_ones_inside": {"top": ["2 N on 3 cations at 1.78 Å, -2.41 e"], "bottom": ["2 N on 3 cations at 1.78 Å, -2.41 e"]}, "cell_A": [[3.097, 0.0, 0.0], [0.0, 5.274, 0.0], [0.0, 0.0, 16.3]], "fractional_positions": {"N": "0.4995 0.1689 0.5703; 0.9995 0.6689 0.5702; 0.9995 0.3321 0.4298; 0.4995 0.8321 0.4297", "Al": "0.4995 0.8329 0.5633; 0.9995 0.3328 0.5632; 0.9995 0.6682 0.4368; 0.4995 0.1681 0.4367"}}, "notes_on_the_results": {"doubts": ["This film has left the phase that it was cut from, so its values are those of what it became, and its energy for each area isn't that phase's surface energy. "]}, "run_times": ["a crystal's r²SCAN+rVV10 relaxation in VASP, with steps from PET-MAD (8 atoms): 309 s on 16 vCPUs (AMD EPYC).", "a search of the faces with the learned potential PET-MAD, 2 runs (8 atoms): 76 to 79 s each on 16 vCPUs (AMD EPYC, Intel Xeon).", "a film's r²SCAN+rVV10 relaxation in VASP, with steps from PET-MAD, 4 runs (8 atoms): 182 to 720 s each on 8 vCPUs (AMD EPYC, Intel Xeon).", "relaxations with the learned potential PET-MAD (8 atoms): 28 s on 8 vCPUs (AMD EPYC).", "a film's single points in VASP, in r²SCAN+rVV10, r²SCAN, PBEsol and the LDA, with Bader's charges by critic2 (8 atoms): 184 s on 8 vCPUs (Intel Xeon).", "a film's one-shot HSE06 single point in VASP, after one in r²SCAN+rVV10 (8 atoms): 106 s on 8 vCPUs (AMD EPYC).", "a film's HSE06 single point in VASP, after one in r²SCAN+rVV10 (8 atoms): 143 s on 16 vCPUs (AMD EPYC).", "a crystal's single points in VASP, in r²SCAN+rVV10, r²SCAN, PBEsol and the LDA, with Bader's charges by critic2, 2 runs (4 to 8 atoms): 163 to 229 s each on 8 vCPUs (AMD EPYC).", "a crystal's one-shot HSE06 single point in VASP, after one in r²SCAN+rVV10, 2 runs (4 to 8 atoms): 73 to 108 s each on 8 vCPUs (AMD EPYC).", "a crystal's HSE06 single point in VASP, after one in r²SCAN+rVV10, 2 runs (8 atoms): 213 to 383 s each on 32 vCPUs (AMD EPYC).", "a crystal's single points in VASP, in r²SCAN+rVV10, r²SCAN, PBEsol and the LDA, with Bader's charges by critic2 (8 atoms): 190 s on 16 vCPUs (AMD EPYC).", "a crystal's one-shot HSE06 single point in VASP, after one in r²SCAN+rVV10 (8 atoms): 77 s on 16 vCPUs (Intel Xeon).", "a crystal's r²SCAN+rVV10 relaxation in VASP, with steps from PET-MAD, 4 runs (2 to 4 atoms): 84 to 162 s each on 8 vCPUs (AMD EPYC).", "a crystal's HSE06 single point in VASP, after one in r²SCAN+rVV10 (4 atoms): 232 s on 16 vCPUs (AMD EPYC)."]}